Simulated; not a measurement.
{"formula": "CaZnBi2", "space_group": "P4/nmm", "property": "plasma frequency and Fermi velocity", "method": {"name": "r²SCAN+rVV10", "program": "The DFT code and BoltzTraP2 26.3.1", "known_error": "In our tests on 28 metals, its plasma frequencies missed the measured ones by 13% in the median and were mostly too high, most of all in the magnets Fe and FeSn, at 1.7 and 2.6 times the measured."}, "caution": "Some of these results are doubtful; see the notes after them.", "values": {"plasma_frequency_eV": null, "rms_fermi_velocity_1e5_m_per_s": null, "resistivity_times_mean_free_path_1e-16_ohm_m2": null}, "structure": {"origin_choice": 2, "cell": {"a": 4.476, "c": 10.808}, "sites": [["Ca", "2c", 0.25, 0.25, 0.2612], ["Zn", "2a", 0.75, 0.25, 0], ["Bi", "2b", 0.75, 0.25, 0.5], ["Bi", "2c", 0.25, 0.25, 0.835]], "relaxed_in": "r²SCAN+rVV10", "starting_structure": "a calculated one from the Alexandria database"}, "ground_state": {"method": "r²SCAN+rVV10", "program": "dft", "energy_above_hull_meV_per_atom": 39, "magnetic_order": "none"}, "notes_on_the_results": {"notes": ["BoltzTraP2 interpolated the bands from 11625 irreducible k-points. The sums over the Fermi surface are at 300 K, without spin–orbit coupling. The plasma frequency is Drude's, unscreened. All electrons are taken to have one mean free path λ, which isn't calculated. Correlations that make electrons heavier are left out. The figures below failed a check, so they are only a guide, and aren't given as values.", "The plasma frequency is 5.34 eV in the ab plane and 1.14 along c, with a root mean square of 4.41. The root-mean-square velocity is 9.60 × 10⁵ m/s. On their own k-mesh, these sums have 0.22 states per eV and atom at the Fermi level.", "The resistivity times λ is 22.7 × 10⁻¹⁶ Ω m² in the ab plane and 138 along c, with a harmonic mean of 31.4.", "These figures aren't settled: between the two densest k-meshes that were used, the lowest, the middle and the highest plasma frequency differ by 0.00, 0.47 and 0.47 eV, and their root mean square by 9%.", "The remaining notes are on the crystal's structure and ground state.", "Spin–orbit coupling takes the ground state's density of states at the Fermi level from 0.17 to 0.21 per eV per atom."]}, "run_times": {"this_property": ["r²SCAN+rVV10 single point with band energies (8 atoms, 196 k-points, bands at 50 k-points): 12 s on 4 vCPUs (AMD EPYC).", "r²SCAN+rVV10 single point with band energies, 17 runs (8 atoms, 196 k-points): from 5 s (bands at 105 k-points) to 2.1 min (bands at 2,325 k-points) on 16 vCPUs, summing to 9.0 min.", "BoltzTraP2, band interpolation and Boltzmann transport, 5 runs (8 atoms, 5 bands): from 6 s (50 irreducible k-points) to 20 s (1,560 irreducible k-points) on 4 vCPUs (Intel Xeon), summing to 59 s.", "BoltzTraP2, band interpolation and Boltzmann transport, 2 runs (8 atoms, 5 bands): 85 s (4,158 irreducible k-points) and 13 min (11,625 irreducible k-points) on 32 vCPUs.", "Together these used 10 vCPU-hours."]}}